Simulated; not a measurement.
{"formula": "CaMnSbO6", "space_group": "P-31c", "property": "magnetic moments under pressure", "method": {"name": "r²SCAN+U (U = 1.7 eV on Mn), from cells of slightly less and more volume with the shape and atoms relaxed, at 0 K", "program": "dft", "known_error": "In our tests of r²SCAN on three strongly magnetic metals, the net moment's fall with pressure was within 12% of the measured one in two of them, but three times too small in YFe₂, and in 29 crystals whose d ln m/d ln V was 1 or more, another meta-GGA found no magnetic order in half, and typically differed by a factor of two in the rest."}, "notes": ["The values leave out spin–orbit coupling.", "The remaining notes are on the crystal's structure and ground state.", "r²SCAN+U can choose the wrong magnetic order, or give one to a crystal that really has none."], "caution": "The crystal's structure or ground state is in some doubt; see the notes after the results.", "values": {"log_moment_slope_with_log_volume": 0.39, "hydrostatic_bulk_modulus_GPa": 98.8}, "structure": {"cell": {"a": 5.114, "c": 9.931}, "sites": [["Ca", "2b", 0, 0, 0], ["Mn", "2c", "1/3", "2/3", 0.25], ["Sb", "2d", "2/3", "1/3", 0.25], ["O", "12i", 0.0134, 0.3758, 0.1432]], "relaxed_in": "r²SCAN+U (U = 1.7 eV on Mn)", "starting_structure": "a calculated one from the Alexandria database"}, "ground_state": {"method": "r²SCAN+U", "program": "dft", "energy_above_hull_meV_per_atom": 130, "magnetic_order": "ferromagnetic"}, "notes_on_the_results": {"notes": ["With 2% less and more volume (steps of 0.02 in ln V), and the shape and atoms relaxed, in the same magnetic order, the pressure changes by +2.07 and −1.89 GPa, which is a bulk modulus of 98.8 GPa. Each 1% of volume changes a by 0.13% and c by 0.75%.", "The integral of the spin density's size, which is 0.44 μB per atom, changes by −0.81% when squeezed and by +0.76% when stretched, so d ln m/d ln V is 0.39. The net moment doesn't change.", "The remaining notes are on the crystal's structure and ground state.", "The crystal comes out as a metal with its U, which suits insulators: a U favours moments, and an order of charges or orbitals that would open a gap can be missed."]}, "run_times": {"this_property": ["r²SCAN+U relaxation in a fixed cell, 5 runs (18 atoms, 500 k-points, spin-polarised): from 16 s (2 steps) to 86 s (3 steps) on 16 vCPUs, summing to 3.5 min."]}}